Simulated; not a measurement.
{"formula": "Rh7In", "space_group": "Fm-3m", "property": "orbital make-up of the electronic states", "method": {"name": "r²SCAN, with Löwdin's projections of the states", "program": "our DFT code", "known_error": "In our tests on 61 crystals, our DFT code and VASP agreed within 0.05 eV on a centre and 1 point on a share nine times in ten, but another choice of orbitals often changes a share by 10 to 60% of itself, and typically moves a centre by 0.1 eV, or by 0.3 for an early metal's d and 0.7 for a metal's p."}, "notes": ["Our DFT code projects the states on free atoms' orbitals, made orthogonal by Löwdin's method, and our own script averages over energy, so counts and shares are approximate.", "A shell's centre is the mean energy of the middle 80% of its filled states, over all its element's atoms, and its marks are the means around their 10% and 90% points. Its count includes its share of the bonds, so a formally empty shell has one too.", "Energies are from the Fermi level, and states are counted down to −12 eV, or −17 for In 5s and In 5p. A shell may have gaps between its marks, so its centre is a mean and needn't be a level. Weight in a distant band can pull a mark far out, and the centre too.", "Densities of states are of both spins, and are converged to about 5%, except beside narrow peaks and in dips. Those at the Fermi level are averaged over about 0.1 eV, so beside a steep edge they take in its tail.", "The rest of the states lies in shells that aren't named, such as most elements' outer s, or in no orbital, as between the atoms. Most metals' empty p shells aren't projected on, so their neighbours' counts and shares take in part of that weight.", "These states are calculated without spin–orbit coupling, which would split In 5p."], "structure": {"cell": {"a": 7.715}, "sites": [["Rh", "4a", 0, 0, 0], ["Rh", "24d", 0, 0.25, 0.25], ["In", "4b", 0.5, 0.5, 0.5]], "relaxed_in": "r²SCAN", "starting_structure": "a calculated one from the Alexandria database"}, "values": {"filled_shells": {"Rh 4d": {"electrons_per_atom": 8.2, "centre_eV": -2.76, "lower_mark_eV": -5.0, "upper_mark_eV": -0.7}, "In 5s": {"electrons_per_atom": 1.0, "centre_eV": -7.33, "lower_mark_eV": -8.4, "upper_mark_eV": -3.7}, "In 5p": {"electrons_per_atom": 2.1, "centre_eV": -3.97, "lower_mark_eV": -5.8, "upper_mark_eV": -1.4}}, "states_at_the_fermi_level_per_eV_per_atom": 0.92, "mean_states_per_eV_per_atom_in_ranges_from_the_fermi_level": {"−1.5 to 0 eV": 1.44, "−0.3 to 0 eV": 0.99, "0 to 0.3 eV": 1.0, "0 to 1.5 eV": 0.85}, "shares_at_the_fermi_level_percent": {"Rh 4d": 93, "In 5p": 1, "In 5s": 1, "the rest": 5}, "states_at_the_fermi_level_per_eV_per_atom_of_its_element": {"Rh 4d": 0.98, "In 5s": 0.092, "In 5p": 0.097}}, "ground_state": {"method": "r²SCAN", "program": "our DFT code", "energy_above_hull_meV_per_atom": 30, "magnetic_order": "none"}, "notes_on_the_results": {"notes": ["Within 1.5 eV of the Fermi level the density of states, per eV and atom and averaged over about 0.1 eV, is highest (2.22) at −1.05 eV. It stays above half of that from −1.93 to −0.33 eV, which reaches beyond those 1.5 eV. Within 1.5 eV of the Fermi level it is lowest (0.27) at the upper end of that range."]}, "run_times": {"this_property": ["Our DFT code, r²SCAN single point with density of states (8 atoms, 8×8×8 k-mesh, 15×15×15 k-mesh for the density of states): 24 s on 4 vCPUs (AMD EPYC)."]}}